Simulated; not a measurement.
{"defect": "interstitial H", "place": "3.5 Å into the amorphous Al₂O₃ from interface 1, orthorhombic HfO₂(100) under amorphous Al₂O₃", "stack": "orthorhombic HfO₂(100) on amorphous Al₂O₃", "series": ["interstitial H beside site 253 in a stack of orthorhombic Hf₀.₅Zr₀.₅O₂(100) on amorphous Al₂O₃, and in stacks of the same bonding, by the share of Zr among Hf and Zr", "interstitial H in a stack of orthorhombic HfO₂(100) on amorphous Al₂O₃, by its depth at interface 1, orthorhombic HfO₂(100) under amorphous Al₂O₃"], "model": "The clean cell has 285 atoms and is 11.3 × 11.3 Å in the plane. It repeats 13 Å of orthorhombic HfO₂ and 11 Å of amorphous Al₂O₃, with no vacuum. The periodic stack has 13 Å of orthorhombic HfO₂(100), at its own lattice, and 11 Å of amorphous Al₂O₃, with two abrupt interfaces and no hydrogen. The crystal's longest axis is normal to the interfaces, so it is polarised along them, and not across them. The glass was melted and quenched between the crystal's faces, with springs to keep the crystal whole, on the learned potential NEP89, and then annealed on the learned potential PET-MAD, while a restraint kept the layers from polarising along the normal. This one was chosen from 8 that r²SCAN relaxed, by their energies, gaps, built-in fields and odd coordinations. r²SCAN aged it by keeping whichever of 280 local disturbances lowered it, and relaxed its atoms and its period. It is one model of many possible local structures.", "method": "Plane-wave PAW DFT in our DFT code, with waves that fade out about a cutoff of 510 eV and end at 561, the one k-point (¼, ¼, ¼) and 0.01 eV of Gaussian smearing. The meta-GGA r²SCAN and the screened hybrid HSE06 each relaxed all the atoms, at a fixed lattice. The learned potential PET-MAD, which knows no charge, relaxed 70 starts near this site and proposed 30 forms. Rough neutral single points, and then the relaxed states' orbitals, suggested which charges could be stable with the Fermi level between about 0.0 and 6.1 eV on HSE06's scale below. No charge past ±4 was tried, nor past ±2 in a cell that differs from the clean one only by an O atom or an added H. r²SCAN relaxed the likeliest forms, and some that were built by rule, with the charge +1, 0 or −1. In each charge that it held, it also relaxed any new form among the lowest two that another learned potential found from those forms and 32 or more distortions. That search had two rounds, whose starts and forms are counted together, repeats included. The second had more and other distortions, and handed up to twice as many forms to r²SCAN. HSE06 relaxed the lowest of them and further starts, with the charge +1, 0 or −1. Each charge's lowest state was then solved again, in every functional, with a free spin and a search for lower electronic states. A charge counts only if it stays at the defect. Its periodic images are removed by this study's own solution of Komsa and Pasquarello's model, with a Gaussian charge and a fitted dipole between layers of calculated permittivity, lined up at the far atoms. As a check, HSE06 relaxed each state again in a cell of twice the area, without that search. A layer's band edges are calculated apart, in the same functional on a k-mesh, and lined up by the potential at its inner atoms. They are the bulk material's, and lack a thin layer's confinement, though a monolayer's are those of the lone sheet. A crystal's have r²SCAN's shift from spin–orbit coupling, which nothing else has, and a glass's lie in the tails of its bands. No energy has vibrations or temperature.", "known_errors": "Against 10 measured levels of dangling bonds at Si and SiC under SiO₂, HSE06 was 0.58 eV off on average (28% of the gap). That failed our check, as it did no better between like cases than predicting no change. On Si its +1/0 levels were on average 0.31 eV too low (28%), and its 0/−1 levels 0.13 eV too high (12%). On SiC those of a C adatom over a second-layer C, which may not be the measured centre, were 2.01 eV too high (62%). Against 46 measured levels of main-group defects in bulk crystals, placed in the middle of such stacks' channels, HSE06 gave a value for 43, and was 0.13 eV off on average (7% of the gap). That missed our marks, but beat predicting no change between like cases. Against 24 measured levels of transition metals placed likewise, HSE06 was 0.18 eV off on average (13% of the gap). That passed our check. Against 9 measured levels in insulators, which are less surely assigned, HSE06 gave a value for 7, and was 0.54 eV off on average (8% of the insulator's calculated gap), mostly too low. That missed our marks, but beat predicting no change between like cases. Against 36 measured valence offsets at insulators, HSE06 was 0.73 eV off on average (36% of their size), mostly too low. That missed our marks, but beat predicting no change between like cases. HSE06's isotropic hyperfine couplings were a median of 22% from 9 measured ones. That missed our marks, but beat predicting no change between like cases. This stack's HSE06 barrier for electrons from orthorhombic HfO₂ into amorphous Al₂O₃, as a mean over its interfaces, is 0.45 eV (164%) under the difference of their measured barriers on Si, and has the opposite sign, so which side's band edge is the higher is probably wrong here. A 4×4 k-mesh moved r²SCAN's formation energies of seven defects by up to 0.03 eV (about 1%) in a stack on Si that is 12 Å wide, and a Si vacancy's by 0.18 eV (about 5%) in one of 11 Å. The search for forms had one round unless the method says two, and it can miss a lower one, above all in a glass. After one round, a harder search put some charge over 0.1 eV lower in r²SCAN in 18 of 70 random defects, by 0.55 eV on average (19% of those formation energies) and up to 1.3. After two, a third round did so in 8 of 50 others, by 0.47 eV on average (23% of those formation energies) and up to 1.0. A state with fewer than two unpaired electrons had our DFT code's light search for lower electronic states, and its standard one lowered none of 180 such states. In 139 defects, VASP's r²SCAN levels on the same structures differed by 0.02 eV on average (0.8% of the first layer's HSE06 gap).", "notes": ["In charge +1 it lies 1.4 Å into the amorphous Al₂O₃ from interface 1, orthorhombic HfO₂(100) under amorphous Al₂O₃.", "In HSE06 the valence band of amorphous Al₂O₃ reaches into the gap of orthorhombic HfO₂, to 0.44 eV, so a level or a Fermi level under that lies in that band.", "In HSE06 the conduction band of amorphous Al₂O₃ reaches into the gap of orthorhombic HfO₂, to 5.87 eV, so a level or a Fermi level over that lies in that band."], "conventions": "Edges, levels and orbitals count from each functional's own valence edge of orthorhombic HfO₂, where that layer comes nearest to the defect. A formation energy has the Fermi level there, and exchanges atoms with H₂ molecules. Atoms keep their numbers in the clean stack. The near atoms' places count from the defect's centre, with z across the layers. Each is at its periodic image nearest that, so a bond may cross the cell's edge. An IAO charge is an atom's charge in our DFT code's intrinsic atomic orbitals. A distortion includes any shift of whole layers against each other, which so small a cell can exaggerate.", "band_edges_eV": {"HSE06": {"orthorhombic HfO₂": {"valence": 0.0, "conduction": 6.03}, "amorphous Al₂O₃": {"valence": 0.44, "conduction": 5.87}}, "HISS": {"orthorhombic HfO₂": {"valence": 0.0, "conduction": 6.91}, "amorphous Al₂O₃": {"valence": 0.44, "conduction": 6.94}}, "TASK": {"orthorhombic HfO₂": {"valence": 0.0, "conduction": 5.81}, "amorphous Al₂O₃": {"valence": 0.54, "conduction": 6.66}}, "r²SCAN": {"orthorhombic HfO₂": {"valence": 0.0, "conduction": 4.89}, "amorphous Al₂O₃": {"valence": 0.49, "conduction": 4.87}}, "G₀W₀ from HSE06, in the bulk crystal, on HSE06's scale, with no like correction to the defect's levels": {"known_error": "G₀W₀'s edges aren't shown to be better than the hybrids'. It has no vertex terms or vibrations, its gap of Si is 1.41 eV, or 26% over the 1.12 measured at room temperature, and a start from r²SCAN made seven crystals' gaps 6 to 15% narrower.", "orthorhombic HfO₂": {"valence": -0.82, "conduction": 6.08}}}, "lowest held charges as the Fermi level rises through the gap of orthorhombic HfO₂": {"HSE06": ["+1", "−1"], "HISS": ["+1", "−1"], "TASK": ["+1", "−1"], "r²SCAN": ["+1", "−1"]}, "charge_transition_levels": [{"charges": "+1/0", "eV": {"HSE06": 5.76, "HISS": 6.49, "TASK": 5.3, "r²SCAN": 4.82}, "against orthorhombic HfO₂": {"in the gap": ["HSE06", "HISS", "TASK", "r²SCAN"]}, "in_HSE06": {"both_charges_can_be_the_lowest": false, "mass_weighted_distortion_angstrom_root_u": 8.2, "note": "The two charges differ in their bonds, so the distortion and any relaxation energy include that rebonding, which may have a barrier.", "from the edges of orthorhombic HfO₂, eV": {"over_valence": 5.76, "under_conduction": 0.27}, "from the edges of amorphous Al₂O₃, eV": {"over_valence": 5.33, "under_conduction": 0.11}, "at the fixed atoms of charge 0": {"vertical_level_eV": 0.52, "relaxation_energy_eV": 5.24}, "eV in a cell of twice the area": 5.73}}, {"charges": "+1/−1", "eV": {"HSE06": 4.11, "HISS": 4.77, "TASK": 3.48, "r²SCAN": 3.26}, "against orthorhombic HfO₂": {"in the gap": ["HSE06", "HISS", "TASK", "r²SCAN"]}, "in_HSE06": {"both_charges_can_be_the_lowest": true, "mass_weighted_distortion_angstrom_root_u": 10.4, "note": "The two charges differ in their bonds, so the distortion and any relaxation energy include that rebonding, which may have a barrier.", "from the edges of orthorhombic HfO₂, eV": {"over_valence": 4.11, "under_conduction": 1.92}, "from the edges of amorphous Al₂O₃, eV": {"over_valence": 3.68, "under_conduction": 1.76}, "eV in a cell of twice the area": 4.12}}, {"charges": "0/−1", "eV": {"HSE06": 2.46, "HISS": 3.06, "TASK": 1.67, "r²SCAN": 1.7}, "against orthorhombic HfO₂": {"in the gap": ["HSE06", "HISS", "TASK", "r²SCAN"]}, "in_HSE06": {"both_charges_can_be_the_lowest": false, "mass_weighted_distortion_angstrom_root_u": 5.7, "note": "The two charges differ in their bonds, so the distortion and any relaxation energy include that rebonding, which may have a barrier.", "from the edges of orthorhombic HfO₂, eV": {"over_valence": 2.46, "under_conduction": 3.57}, "from the edges of amorphous Al₂O₃, eV": {"over_valence": 2.02, "under_conduction": 3.42}, "at the fixed atoms of charge 0": {"vertical_level_eV": 5.14, "relaxation_energy_eV": 2.68}, "at the fixed atoms of charge −1": {"vertical_level_eV": 0.44, "relaxation_energy_eV": 2.02}, "eV in a cell of twice the area": 2.5}}], "U = E(q+1) + E(q−1) − 2E(q), in eV, by q": {"0": {"HSE06": -3.31, "HISS": -3.43, "TASK": -3.63, "r²SCAN": -3.12}}, "charge_states": [{"charge": "+1", "formation_energy_eV": {"HSE06": -3.22, "HISS": -3.87, "r²SCAN": -2.35}, "in_HSE06": {"net_spin_moment_mu_B": 0, "atoms": [{"atom": "H286", "bonds_angstrom": {"O253": 0.97}, "iao_charge": 0.38}, {"atom": "O149", "bonds_angstrom": {"Al161": 2.022, "Hf49": 2.118, "Hf42": 2.225}, "bond_angles_degrees": [92.8, 102.8, 151.5], "iao_charge": -0.81, "iao_charge_in_the_clean_stack": -0.8}, {"atom": "Al180", "bonds_angstrom": {"O211": 1.791, "O253": 1.8, "O265": 1.814, "O137": 1.827, "O237": 1.863}, "iao_charge": 1.23, "iao_charge_in_the_clean_stack": 1.21}, {"atom": "Al200", "bonds_angstrom": {"O227": 1.815, "O254": 1.836, "O283": 1.89, "O217": 1.902, "O261": 1.907}, "iao_charge": 1.25, "iao_charge_in_the_clean_stack": 1.27}, {"atom": "O253", "bonds_angstrom": {"H286": 0.97, "Al180": 1.8, "Hf47": 2.155}, "bond_angles_degrees": [101.3, 109.7, 139.2], "iao_charge": -0.76, "iao_charge_in_the_clean_stack": -0.86}], "new_bonds_angstrom": {"Al200–O254": 1.84, "O253–H286": 0.97}, "broken_bonds_angstrom": {"O149–Al180": 2.52, "Al200–O253": 2.74}, "largest_move_of_a_host_atom_angstrom": {"within 5 Å": 0.75, "beyond": 0.15}, "included_correction_for_periodic_images_eV": 0.05, "near_atoms_angstrom": {"O243": [-0.64, -0.03, 1.56], "Al172": [-0.84, 0.13, -1.94], "O217": [-0.78, 1.8, -1.24], "O228": [-2.08, -0.62, -0.94], "Al185": [0.53, -1.35, 1.9], "O223": [0.62, -0.84, -2.2], "O241": [1.5, -1.98, 0.55], "O242": [1.14, 1.95, 1.19], "Al152": [-2.41, -0.36, 0.99], "O146": [1.97, 1.19, -1.36], "Al197": [0.13, 2.72, -0.01], "Al201": [0.4, 1.11, 2.65], "Al196": [1.3, -2.26, -1.28], "Al175": [2.61, 1.41, 0.29], "O230": [-1.91, -2.15, 1.3], "O244": [1.56, -0.23, 2.8], "O261": [-1.37, 0.95, -3.52], "Al200": [-1.65, 2.65, -2.71], "H286": [-3.62, 1.65, -2.16], "O254": [-0.03, 3.15, -3.4], "O283": [-3.04, 3.19, -1.55], "O253": [-3.74, 0.88, -2.75], "O265": [4.1, 0.52, -3.28], "O237": [-5.07, -1.27, -1.84], "Al161": [4.55, 2.72, -1.7], "Hf47": [-3.13, 0.22, -4.71], "O211": [5.53, 1.23, -1.18], "O227": [-2.5, 3.53, -4.05], "Al180": [-5.45, 0.33, -2.71], "Hf49": [3.72, 2.37, -4.56], "O137": [-5.08, -0.47, -4.3], "O149": [5.51, 2.71, -3.48], "Hf42": [-4.44, 3.67, -4.99]}}, "change of HSE06's formation energy in a cell of twice the area, eV": 0.03, "higher_forms_without_the_electronic_search": {"r²SCAN": [{"eV_higher": 0.25, "net_spin_moment_mu_B": 0, "new_bonds_angstrom": {"Al172–O274": 1.82, "O217–H286": 0.99}, "broken_bonds_angstrom": {"Al172–O217": 2.92}}, {"eV_higher": 0.29, "net_spin_moment_mu_B": 0, "new_bonds_angstrom": {"Al161–O265": 1.99, "O211–H286": 0.99}, "broken_bonds_angstrom": {"Hf43–O265": 3.2}}, {"eV_higher": 0.42, "net_spin_moment_mu_B": 0, "new_bonds_angstrom": {"Al201–O284": 2.17, "O243–H286": 0.97}, "broken_bonds_angstrom": {"Al201–O243": 2.71}}, {"eV_higher": 0.54, "net_spin_moment_mu_B": 0, "new_bonds_angstrom": {"O228–H286": 0.99}, "broken_bonds_angstrom": {"Al152–O228": 2.47}}, {"eV_higher": 0.72, "net_spin_moment_mu_B": 0, "new_bonds_angstrom": {"O212–H286": 1.0}}]}}, {"charge": "0", "formation_energy_eV": {"HSE06": 2.55, "HISS": 2.62, "r²SCAN": 2.47}, "in_HSE06": {"net_spin_moment_mu_B": 1, "atoms": [{"atom": "H286", "bonds_angstrom": {}, "iao_charge": 0.04}], "largest_move_of_a_host_atom_angstrom": {"within 5 Å": 0.11, "beyond": 0.08}, "hirshfeld_spins": {"H286": 0.41, "O243": 0.19, "Al172": 0.11}, "hyperfine_couplings_MHz": [{"atom": "H286", "isotope": "H-1", "isotropic": 1073.5, "principal_values": [1065.6, 1070.5, 1084.5]}, {"atom": "O243", "isotope": "O-17", "isotropic": -108.6, "principal_values": [-172.9, -76.6, -76.3]}, {"atom": "O228", "isotope": "O-17", "isotropic": -22.6, "principal_values": [-33.1, -17.4, -17.3]}, {"atom": "O223", "isotope": "O-17", "isotropic": -16.5, "principal_values": [-31.9, -8.9, -8.8]}], "localised_orbitals": [{"eV": 1.25, "spin": "up", "filling": 1.0, "share_on_the_near_atoms": 0.93, "largest_shares": {"H286": 0.43, "O243": 0.25}}, {"eV": 4.68, "spin": "down", "filling": 0.0, "share_on_the_near_atoms": 0.9, "largest_shares": {"H286": 0.49, "O243": 0.15}}], "included_correction_for_periodic_images_eV": 0.0, "near_atoms_angstrom": {"H286": [0.0, 0.0, 0.0], "O243": [-0.65, -0.05, 1.58], "Al172": [-0.74, 0.16, -1.87], "O228": [-2.08, -0.6, -0.95], "Al185": [0.55, -1.37, 1.93], "O217": [-0.97, 1.89, -1.27], "O242": [1.04, 1.97, 1.14], "O241": [1.48, -2.0, 0.55], "O223": [0.65, -0.87, -2.31], "O146": [1.88, 1.21, -1.41], "Al152": [-2.46, -0.33, 0.98], "Al197": [0.03, 2.77, -0.09], "Al196": [1.29, -2.24, -1.29], "Al175": [2.51, 1.42, 0.25], "Al201": [0.39, 1.15, 2.65], "O230": [-1.99, -2.11, 1.31], "O244": [1.53, -0.2, 2.81]}}, "change of HSE06's formation energy in a cell of twice the area, eV": 0.0, "higher_forms_without_the_electronic_search": {"r²SCAN": [{"eV_higher": 0.44, "net_spin_moment_mu_B": 1, "new_bonds_angstrom": {"Al179–H286": 1.87}}]}}, {"charge": "−1", "formation_energy_eV": {"HSE06": 5.01, "HISS": 5.67, "r²SCAN": 4.17}, "in_HSE06": {"net_spin_moment_mu_B": 0, "atoms": [{"atom": "H286", "bonds_angstrom": {"Al172": 1.703, "Al196": 1.879}, "bond_angles_degrees": [105.0], "iao_charge": -0.27}, {"atom": "Al168", "bonds_angstrom": {"O279": 1.754, "O150": 1.771, "O208": 1.773, "O285": 1.797}, "bond_angles_degrees": [86.5, 104.7, 109.6, 113.3, 117.7, 124.9], "iao_charge": 1.32, "iao_charge_in_the_clean_stack": 1.3}, {"atom": "O276", "bonds_angstrom": {"Al164": 1.81, "Al166": 1.904, "Al156": 1.952, "Hf5": 2.442}, "bond_angles_degrees": [91.8, 92.8, 95.8, 95.9, 117.4, 147.2], "iao_charge": -0.88, "iao_charge_in_the_clean_stack": -0.88}], "new_bonds_angstrom": {"Hf5–O276": 2.44, "Hf50–O223": 2.31, "Al172–H286": 1.7, "Al196–H286": 1.88}, "broken_bonds_angstrom": {"Al168–O276": 2.69}, "largest_move_of_a_host_atom_angstrom": {"within 5 Å": 0.48, "beyond": 0.43}, "localised_orbitals": [{"eV": 1.01, "spin": "both", "filling": 1.0, "share_on_the_near_atoms": 0.9, "largest_shares": {"H286": 0.42, "O223": 0.13, "O241": 0.09, "O228": 0.07}}], "included_correction_for_periodic_images_eV": 0.03, "near_atoms_angstrom": {"H286": [0.25, -0.6, -0.51], "O243": [-0.73, -0.11, 1.73], "Al172": [-0.63, 0.06, -1.81], "O217": [-0.96, 1.82, -1.25], "O228": [-2.12, -0.6, -0.97], "Al185": [0.54, -1.38, 1.91], "O242": [1.01, 1.9, 1.12], "Al152": [-2.44, -0.35, 0.92], "O146": [1.85, 1.17, -1.46], "Al196": [1.18, -2.06, -1.23], "O241": [1.54, -2.14, 0.64], "Al197": [0.02, 2.72, -0.09], "Al175": [2.48, 1.36, 0.21], "Al201": [0.35, 1.1, 2.65], "O223": [0.69, -0.92, -2.69], "O244": [1.53, -0.23, 2.81], "O230": [-2.04, -2.13, 1.31], "O150": [-1.17, 1.73, 3.46], "O285": [-3.1, -0.41, 3.01], "Al168": [-2.19, 0.53, 4.25], "O208": [-1.63, -1.04, 4.86], "Al164": [0.56, 0.96, 5.78], "O279": [-3.12, 1.44, 5.43], "O276": [-1.02, 0.8, 6.66], "Al156": [-0.94, -1.15, 6.65], "Al166": [-2.11, 2.36, 6.79], "Hf5": [0.07, 1.08, 8.83]}}, "change of HSE06's formation energy in a cell of twice the area, eV": 0.04, "higher_forms_without_the_electronic_search": {"r²SCAN": [{"eV_higher": 0.57, "net_spin_moment_mu_B": 0, "new_bonds_angstrom": {"O146–Al161": 1.99, "Al170–O217": 1.91, "Al195–H286": 1.84, "Al200–H286": 1.61}, "broken_bonds_angstrom": {"O149–Al161": 2.78, "Al200–O217": 3.22}}, {"eV_higher": 0.76, "net_spin_moment_mu_B": 0, "new_bonds_angstrom": {"Hf31–O130": 2.55, "Al157–H286": 1.58, "Al161–H286": 1.61}, "broken_bonds_angstrom": {"O149–Al161": 2.88}}, {"eV_higher": 1.06, "net_spin_moment_mu_B": 0, "new_bonds_angstrom": {"Al171–O228": 2.17, "Al179–H286": 1.8, "Al192–H286": 1.71}}, {"eV_higher": 1.13, "net_spin_moment_mu_B": 0, "new_bonds_angstrom": {"Al171–O228": 1.89, "Al172–H286": 1.82, "Al192–H286": 1.61}, "broken_bonds_angstrom": {"Al192–O228": 2.87}}, {"eV_higher": 1.34, "net_spin_moment_mu_B": 0, "new_bonds_angstrom": {"Al179–H286": 1.68, "Al195–H286": 1.65}}]}}], "agreement_of_the_functionals": {"formation_energies_of_one_sign": "3 of 3"}, "run_times": ["r²SCAN relaxation in our DFT code, 25 runs (285 to 286 atoms): 126 to 1,297 s each on 16 vCPUs (AMD EPYC, AMD EPYC 9755, Intel Xeon, Intel Xeon Platinum 8375C).", "search of the defect's forms with the learned potential PET-MAD, 2 runs (286 atoms): 350 to 545 s each on 16 vCPUs (AMD EPYC, Intel Xeon).", "r²SCAN single point with a search for lower states in our DFT code, 4 runs (285 to 286 atoms): 285 to 420 s each on 16 vCPUs (AMD EPYC, Intel Xeon).", "r²SCAN rough single points on the proposed forms in our DFT code, 8 runs (286 atoms): 166 to 321 s each on 16 vCPUs (AMD EPYC, Intel Xeon).", "relaxations with a learned potential, and not DFT, 6 runs (286 atoms): 10 to 24 s each on one shared H100.", "r²SCAN relaxation in our DFT code, 6 runs (285 to 286 atoms): 14 to 25 s each on one H100.", "r²SCAN single point with a search for lower states in our DFT code, 2 runs (286 atoms): 17 to 18 s each on one H100.", "HSE06 relaxation in our DFT code (285 atoms): 463 s on 32 vCPUs (AMD EPYC).", "HSE06 single point with a search for lower states in our DFT code (285 atoms): 61 s on one H200.", "HSE06 relaxation in our DFT code, 7 runs (286 to 571 atoms): 20 to 119 s each on one H100.", "HSE06 single point with a search for lower states in our DFT code, 6 runs (286 atoms): 54 to 139 s each on one H100.", "HISS single point with a search for lower states in our DFT code, 3 runs (286 atoms): 69 to 76 s each on one H100.", "HISS single point with a search for lower states in our DFT code (285 atoms): 80 s on one H200.", "TASK single point with a search for lower states in our DFT code, 3 runs (286 atoms): 18 to 19 s each on one H100.", "TASK single point with a search for lower states in our DFT code (285 atoms): 379 s on 16 vCPUs (AMD EPYC)."]}